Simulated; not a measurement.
{"formula": "Tl(NH3)2Br", "space_group": "C2/c", "property": "electric field gradients and quadrupole couplings", "method": {"name": "r²SCAN+rVV10", "program": "dft", "known_error": "In our tests on 74 crystals, 83 quadrupole couplings of various elements lay typically 10% from the measured ones, and within 25% four times in five, though small ones can be far off."}, "notes": ["The gradients are for atoms at rest. Vzz is the tensor's principal value of largest size. A coupling is the size of eQVzz/h, for the isotope's tabulated quadrupole moment Q (Stone, IAEA, INDC(NDS)-0833, 2021). A site's number counts its element's sites in the structure's order.", "Spin–orbit coupling is left out, which can move the gradients at and beside Tl. In our tests it moved some heavy elements' by next to nothing, and Bi's in Bi₂Se₃ by over half.", "We haven't compared a gradient at Tl with measurement, so the known error doesn't cover it.", "Our tests had no ²H, and no ¹⁴N in a molecule. Where water or a CH₃, NH₃ or NH₄ group turns, a measured coupling is an average, and can be far smaller.", "The remaining notes are on the crystal's structure and ground state.", "Without spin–orbit coupling, the gap in r²SCAN+rVV10 of a halide of Tl or Pb is typically about 10% too narrow.", "With spin–orbit coupling a gap in r²SCAN+rVV10 is usually too narrow, so it needn't be nearer the real one than the gap without."], "values": {"sites": {"Tl": {"Vzz_1e21_V_per_m2": -20.3, "asymmetry": 0.52}, "N": {"Vzz_1e21_V_per_m2": -6.48, "asymmetry": 0.11, "isotope": "14N", "quadrupole_coupling_size_MHz": 3.21, "highest_NQR_line_MHz": 2.49}, "H1": {"Vzz_1e21_V_per_m2": 3.44, "asymmetry": 0.11, "isotope": "2H", "quadrupole_coupling_size_MHz": 0.238, "highest_NQR_line_MHz": 0.185}, "H2": {"Vzz_1e21_V_per_m2": 3.7, "asymmetry": 0.11, "isotope": "2H", "quadrupole_coupling_size_MHz": 0.256, "highest_NQR_line_MHz": 0.199}, "H3": {"Vzz_1e21_V_per_m2": 3.5, "asymmetry": 0.11, "isotope": "2H", "quadrupole_coupling_size_MHz": 0.242, "highest_NQR_line_MHz": 0.188}, "Br": {"Vzz_1e21_V_per_m2": 3.01, "asymmetry": 0.49, "Vzz_axis": "along c", "isotope": "79Br", "quadrupole_coupling_size_MHz": 22.4, "highest_NQR_line_MHz": 11.7}}}, "structure": {"cell": {"a": 9.879, "b": 9.088, "c": 6.069, "beta": 80.72}, "sites": [["Tl", "4e", 0, 0.1577, 0.25], ["N", "8f", 0.1787, 0.3701, 0.1913], ["H", "8f", 0.1312, 0.466, 0.2455], ["H", "8f", 0.2112, 0.3811, 0.0248], ["H", "8f", 0.2373, 0.1457, 0.7339], ["Br", "4e", 0, 0.7132, 0.25]], "relaxed_in": "r²SCAN+rVV10", "starting_structure": "a calculated one from the Alexandria database"}, "ground_state": {"method": "r²SCAN+rVV10", "program": "dft", "energy_above_hull_meV_per_atom": 12, "magnetic_order": "none"}, "notes_on_the_results": {"notes": ["By Löwdin's projections, Br's p orbital along the axis of Vzz holds 1.80 electrons, and the two across it 1.88 each on average. These counts move charge from anions to cations, so they compare only between sites with like neighbours, and to about 0.03 electron. In our tests an imbalance of under 0.2 electron followed the gradient poorly."]}, "run_times": {"this_property": ["r²SCAN+rVV10 single point with electric field gradients (20 atoms, 147 k-points): 9 s on 16 vCPUs (Intel Xeon).", "r²SCAN+rVV10 single point (20 atoms, 147 k-points): 18 s on 16 vCPUs (Intel Xeon).", "Together these used 7.2 vCPU-minutes."]}}